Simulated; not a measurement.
{"formula": "P3N5", "space_group": "Imm2", "property": "elastic stiffness", "method": {"name": "r²SCAN, from the stresses under strains of about 1% with the atoms relaxed, at 0 K", "program": "dft", "known_error": "In our tests of r²SCAN on semiconductors and insulators without moments, the bulk modulus was typically 6% from the measured one (167 crystals), and the shear modulus 4%, mostly too high (57)."}, "notes": ["The constants are the independent ones, in Voigt's notation, with x along a and y in the plane of a and b.", "The first three moduli are a polycrystal's, as Hill's means of Reuss's and Voigt's bounds, and they give the sound speeds and the Debye temperature. The hydrostatic bulk modulus is a single crystal's, in the limit of zero pressure. The minimum conductivity is Cahill's estimate of what vibrations alone would carry in the same solid fully disordered, at high temperature, and isn't the crystal's.", "An elastically stable crystal can still have unstable vibrations.", "The remaining notes are on the crystal's structure and ground state.", "The measured crystal that matches it was made under high pressure, and may be only metastable at normal pressure.", "A real form can lie above another if it is made at high pressure or temperature. DFT can also misrank two forms, as r²SCAN puts rutile above anatase, and hcp Co above bcc.", "The gap in r²SCAN is typically 20 to 30% too narrow, by our tests."], "caution": "Some of these results are doubtful; see the notes after them.", "structure": {"cell": {"a": 2.616, "b": 12.933, "c": 4.433}, "sites": [["P", "2a", 0, 0, 0], ["P", "4d", 0, 0.3176, 0.1532], ["N", "2b", 0, 0.5, 0.6971], ["N", "4d", 0, 0.1039, 0.7769], ["N", "4d", 0, 0.2249, 0.427]], "relaxed_in": "r²SCAN", "starting_structure": "a measured one from the Crystallography Open Database"}, "values": {"bulk_modulus_GPa": 146, "shear_modulus_GPa": 129, "young_modulus_GPa": 299, "poisson_ratio": 0.16, "elastically_stable": true, "elastic_constants_GPa": {"C11": 882, "C12": 12.9, "C13": 27.6, "C22": 298, "C23": 38.7, "C33": 192, "C44": 74.8, "C55": 124, "C66": 107}, "density_g_per_cm3": 3.61, "hydrostatic_bulk_modulus_GPa": 122, "bulk_modulus_bounds_GPa": [122, 170], "shear_modulus_bounds_GPa": [110, 147], "universal_anisotropy_index": 2.1, "bulk_over_shear_modulus": 1.13, "young_moduli_along_x_y_z_GPa": [878, 290, 186], "linear_compressibilities_along_x_y_z_per_TPa": [0.95, 2.73, 4.52], "longitudinal_sound_speed_km_per_s": 9.38, "transverse_sound_speed_km_per_s": 5.97, "mean_sound_speed_km_per_s": 6.57, "debye_temperature_K": 927, "minimum_lattice_thermal_conductivity_W_per_m_K": 2.7}, "measured": ["The measured bulk modulus is 116 GPa, at room temperature, by x-ray diffraction under pressure, on a polycrystal (Ceppatelli et al., Inorganic Chemistry, 2022).", "A bulk modulus that is fitted to volumes under pressure depends on how fast the fit lets it rise with pressure, and can be off by several per cent. At room temperature it also tends to lie below its value at 0 K.", "Measured: bulk modulus 130.3 GPa (powder, high-pressure XRD).", "Measured: bulk modulus 116 GPa (powder, synchrotron XRD in a diamond anvil cell to 32.6 GPa).", "Measured: density 3.65 g/cm³ (γ)."], "ground_state": {"method": "r²SCAN", "program": "dft", "energy_above_hull_meV_per_atom": 88, "magnetic_order": "none"}, "notes_on_the_results": {"notes": ["The crystal is so anisotropic that its polycrystal's bulk modulus, and what follows from that, is only a rough guide.", "The remaining notes are on the crystal's structure and ground state.", "The crystal lies 88 meV per atom above another structure of this formula, one from the Materials Project in space group C2/c."]}, "run_times": {"this_property": ["r²SCAN relaxation in a fixed cell for the elastic constants, 6 runs (8 atoms, 288 k-points, 5 steps): 9 to 11 s each on 16 vCPUs (AMD EPYC), summing to 59 s.", "r²SCAN relaxation in a fixed cell for the elastic constants (8 atoms, 288 k-points, 2 steps): 11 s on 4 vCPUs (AMD EPYC).", "Together these used 16 vCPU-minutes."]}}